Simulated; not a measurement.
{"material": "Sn(100) on N-ended MoN(11−20) (δ-MoN structure)", "family": "metal films on conducting carbides and nitrides", "design": {"metal": "Sn(100)", "substrate": "MoN(11-20):N"}, "interface": "Sn(100) on N-ended MoN(11−20) (δ-MoN structure)", "metal_structure": "β-tin", "model": "A clean film on a clean face, at 0 K. It is strained to a common cell with at least six of its atoms to a layer, and never to a smaller one or a multiple of that, even where the two lattices match, so it usually meets the face at many different sites. The work of adhesion is the work to part them, or twice the metal's surface energy if that is less. The contact angle follows from it by the Young–Dupré equation.", "method": "r²SCAN+rVV10 with PAW at 450 eV, in the DFT code. The learned potential PET-MAD searched for the face's reconstruction and the film's placing, and DFT relaxed the lowest that it found, with the ceramic's lower half held and the film's outer layers rigid. There is no dipole correction. Each material's crystal and surface energy, and an insulator's band edges, were calculated once beforehand, and aren't among this design's timed runs.", "check_against_measurements": {"summary": "The work of adhesion was compared with published wetting, mostly read at second hand (Samsonov 1980, Xiao 1996, Nicholas 1998, Frage 2002, and others). Nearly all is of liquid drops, whose works were divided by 0.78, the median ratio of the liquids' measured tensions to the calculated surface energies. Only six pairs on these crystals were scored, too few for a verdict. Changes between Ag, Cu, Co and Ni on TiN were 0.89 J/m² off, against 1.68 for predicting none. The one change of substrate was 2.7 J/m² off, against a single doubtful angle for Co on ZrN, so the least change is supported only for a change of metal. On TiN and TiC, Ag, Cu, Co and Sn came out 0.5 to 1.2 J/m² too high. Pairs that reacted in the laboratory or were disputed were left out, though some are allowed here, such as Co on TiC. The angle was not scored, and the height is unchecked. Those six are all on the rock salt structure. Two that were found later, Cu on Mo₂C and Ag on Ti₂SnC, were missed by 0.1 and 0.2 J/m². The second was calculated to wet fully, so its value is just twice silver's surface energy. The other structures are unchecked, as are films of Sb, Bi and compounds.", "properties": {"work of adhesion": {"bar": "missed, with an error in a change of 1.30 J/m² where at most 0.45 was allowed, on 4 independent changes where 8 were needed", "least_change_taken_as_resolved": "1.5 J/m²"}}}, "warnings": ["This face's ending names its highest atoms, or an ionic crystal's highest cation, which needn't make up its whole outer plane."], "work_of_adhesion_J_per_m2": 0.83, "work_to_part_J_per_m2": 0.83, "work_to_part_before_sides_relax_J_per_m2": 0.92, "work_to_part_by_PET_MAD_J_per_m2": 0.5, "given_back_as_sides_relax_J_per_m2": {"film": 0.03, "ceramic": 0.06}, "contact_angle_degrees": 67, "metal_surface_energy_J_per_m2": 0.59, "ceramic_surface_energy_mean_of_both_faces_J_per_m2": 2.89, "first_layer_above_highest_ceramic_atom_angstrom": 2.16, "first_layer_to_nearest_ceramic_atom": {"Sn–Mo": {"least_angstrom": 3.72, "mean_angstrom": 3.92, "film_atoms": 6, "film_atoms_near_the_least": 5, "near_means_within_angstrom": 0.35}, "Sn–N": {"least_angstrom": 2.17, "mean_angstrom": 3.02, "film_atoms": 6, "film_atoms_near_the_least": 2, "near_means_within_angstrom": 0.35}}, "in_the_top_angstrom_of_a_cell_of_the_bare_face": "2 N", "area_angstrom2": 55.8, "film_principal_strains": [0.0474, -0.0404], "angle_as_laid_between_film_shortest_in_plane_bond_and_face_shortest_repeat_degrees": 16.4, "k_mesh": [5, 3, 1], "crystals": ["MoN is indexed in P63mc, with a = 5.723 Å, c = 5.630 Å, as DFT relaxed it. It started from the Crystallography Open Database's entry 1532798, which PET-MAD relaxed first."], "registry": "Every atom of the first layer ends atop one N of the ceramic, within 0.46 Å sideways.", "structure_relaxed_by_PET_MAD": {"cell_angstrom": [[0.0, -5.63, 0.0], [9.913, 0.0, 0.0], [0.0, 0.0, 30.403]], "elements": ["Mo", "Mo", "N", "N", "N", "N", "Mo", "Mo", "Mo", "N", "N", "N", "Mo", "Mo", "N", "Mo", "Mo", "Mo", "N", "N", "N", "N", "Mo", "Mo", "N", "N", "N", "Mo", "Mo", "Mo", "Mo", "N", "Mo", "Mo", "N", "N", "N", "N", "Mo", "Mo", "N", "N", "Mo", "N", "Mo", "Mo", "Mo", "N", "Sn", "Sn", "Sn", "Sn", "Sn", "Sn", "Sn", "Sn", "Sn", "Sn", "Sn", "Sn", "Sn", "Sn", "Sn", "Sn", "Sn", "Sn", "Sn", "Sn", "Sn", "Sn", "Sn", "Sn"], "positions_angstrom": [[2.452, -2.875, 12.49], [7.482, -0.064, 12.488], [5.956, -1.354, 12.491], [3.971, -4.176, 12.493], [7.516, -4.249, 13.747], [2.419, -1.435, 13.75], [2.512, 0.018, 12.463], [7.411, -2.799, 12.457], [5.075, -2.798, 11.205], [3.289, -1.495, 11.141], [6.628, -4.311, 11.143], [0.95, -4.228, 12.401], [0.011, 0.021, 11.189], [9.911, -2.799, 11.194], [8.976, -1.417, 12.398], [4.842, -5.615, 11.202], [7.353, -2.813, 9.733], [2.568, -5.627, 9.734], [0.77, -1.375, 9.768], [9.148, -4.187, 9.767], [4.125, -4.176, 9.735], [5.794, -1.362, 9.735], [7.503, -5.621, 9.601], [2.41, -2.806, 9.601], [8.261, -1.539, 8.288], [1.652, -4.354, 8.288], [6.608, -4.176, 8.288], [0.136, -2.806, 8.288], [4.957, -0.02, 8.288], [4.957, -2.835, 8.288], [9.777, -5.621, 8.288], [3.305, -1.361, 8.288], [2.448, -2.816, 6.882], [7.464, -0.001, 6.88], [5.84, -1.372, 6.889], [4.072, -4.188, 6.888], [9.051, -4.133, 6.86], [0.861, -1.318, 6.861], [2.514, -5.617, 6.649], [7.398, -2.8, 6.65], [3.426, -1.473, 5.532], [1.543, -4.289, 5.5], [5.072, -2.859, 5.676], [6.487, -4.289, 5.532], [9.75, -0.094, 5.665], [0.164, -2.909, 5.664], [4.842, -0.044, 5.676], [8.369, -1.473, 5.5], [1.027, -4.246, 16.023], [4.311, -4.251, 16.051], [7.658, -4.238, 15.898], [2.383, -1.428, 15.905], [5.731, -1.431, 16.04], [9.019, -1.426, 16.039], [-0.503, -1.424, 18.979], [2.798, -1.43, 19.108], [6.101, -1.428, 18.974], [0.683, -4.237, 18.973], [3.992, -4.243, 18.984], [7.298, -4.241, 19.108], [1.337, -4.242, 21.969], [4.642, -4.242, 21.969], [7.946, -4.242, 21.969], [2.164, -1.427, 21.969], [5.468, -1.427, 21.969], [8.772, -1.427, 21.969], [-0.315, -1.427, 24.903], [2.99, -1.427, 24.903], [6.294, -1.427, 24.903], [0.511, -4.242, 24.903], [3.816, -4.242, 24.903], [7.12, -4.242, 24.903]]}, "structure_relaxed_by_DFT": {"cell_angstrom": [[0.0, -5.63, 0.0], [9.913, 0.0, 0.0], [0.0, 0.0, 30.403]], "elements": ["Mo", "Mo", "N", "N", "N", "N", "Mo", "Mo", "Mo", "N", "N", "N", "Mo", "Mo", "N", "Mo", "Mo", "Mo", "N", "N", "N", "N", "Mo", "Mo", "N", "N", "N", "Mo", "Mo", "Mo", "Mo", "N", "Mo", "Mo", "N", "N", "N", "N", "Mo", "Mo", "N", "N", "Mo", "N", "Mo", "Mo", "Mo", "N", "Sn", "Sn", "Sn", "Sn", "Sn", "Sn", "Sn", "Sn", "Sn", "Sn", "Sn", "Sn", "Sn", "Sn", "Sn", "Sn", "Sn", "Sn", "Sn", "Sn", "Sn", "Sn", "Sn", "Sn"], "positions_angstrom": [[2.433, -2.872, 12.468], [7.482, -0.058, 12.469], [5.965, -1.343, 12.49], [3.951, -4.156, 12.49], [7.529, -4.262, 13.738], [2.409, -1.446, 13.737], [2.536, 0.006, 12.482], [7.382, -2.809, 12.484], [5.097, -2.765, 11.184], [3.283, -1.508, 11.14], [6.632, -4.322, 11.142], [0.984, -4.232, 12.425], [0.046, 0.015, 11.176], [9.871, -2.799, 11.175], [8.93, -1.417, 12.429], [4.819, -5.58, 11.184], [7.334, -2.812, 9.765], [2.579, -5.627, 9.764], [0.771, -1.369, 9.759], [9.142, -4.184, 9.76], [4.134, -4.17, 9.736], [5.78, -1.355, 9.736], [7.503, -5.621, 9.601], [2.41, -2.806, 9.601], [8.261, -1.539, 8.288], [1.652, -4.354, 8.288], [6.608, -4.176, 8.288], [0.136, -2.806, 8.288], [4.957, -0.02, 8.288], [4.957, -2.835, 8.288], [9.777, -5.621, 8.288], [3.305, -1.361, 8.288], [2.448, -2.816, 6.882], [7.464, -0.001, 6.88], [5.84, -1.372, 6.889], [4.072, -4.188, 6.888], [9.051, -4.133, 6.86], [0.861, -1.318, 6.861], [2.514, -5.617, 6.649], [7.398, -2.8, 6.65], [3.426, -1.473, 5.532], [1.543, -4.289, 5.5], [5.072, -2.859, 5.676], [6.487, -4.289, 5.532], [9.75, -0.094, 5.665], [0.164, -2.909, 5.664], [4.842, -0.044, 5.676], [8.369, -1.473, 5.5], [1.126, -4.242, 15.911], [4.403, -4.251, 15.874], [7.824, -4.242, 15.893], [2.209, -1.428, 15.901], [5.63, -1.436, 15.876], [8.912, -1.427, 15.916], [-0.507, -1.431, 18.828], [2.866, -1.431, 18.927], [6.106, -1.432, 18.786], [0.645, -4.246, 18.826], [3.948, -4.246, 18.785], [7.19, -4.246, 18.925], [1.315, -4.244, 21.801], [4.619, -4.244, 21.801], [7.924, -4.244, 21.801], [2.141, -1.429, 21.801], [5.446, -1.429, 21.801], [8.75, -1.429, 21.801], [-0.337, -1.429, 24.734], [2.967, -1.429, 24.734], [6.272, -1.429, 24.734], [0.489, -4.244, 24.734], [3.793, -4.244, 24.734], [7.098, -4.244, 24.734]]}, "run_times": ["search of a film's placings with PET-MAD (72 atoms): 61 s on 16 vCPUs (AMD EPYC).", "r²SCAN+rVV10 relaxation of a slab, 5 runs (24 to 72 atoms): 78 to 266 s each on 16 vCPUs (AMD EPYC, Intel Xeon)."]}